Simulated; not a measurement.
{"material": "Ge/In₀.₀₆₂₅Ga₀.₉₃₇₅As₀.₉₃₇₅P₀.₀₆₂₅ on GaAs(110)", "family": "junctions between semiconductors of different families", "design": {"substrate": "GaAs", "face": "110", "first": "Ge", "second": "In0.0625Ga0.9375As0.9375P0.0625"}, "junction": "Ge/In₀.₀₆₂₅Ga₀.₉₃₇₅As₀.₉₃₇₅P₀.₀₆₂₅ on GaAs(110)", "substrate": "GaAs", "face": "110", "method": "VASP. Each layer is strained to the substrate's lattice and relaxed in r²SCAN+rVV10. Its band edges are HSE06's, plus the shift that spin–orbit coupling gives the valence edge in r²SCAN. A superlattice of the two, relaxed in r²SCAN, lines them up. An alloy's conduction edge is the centre of its lowest unfolded valley. Its valence edge comes from the centre of its cell's three top levels, split again by the standard three-band formula, with its parents' calculated splitting under this strain and the cell's own strength of spin–orbit coupling.", "check_against_measurements": {"summary": "Against 14 measured junctions between families, the barrier for holes missed by 0.38 eV on average and by up to 0.75. Ten have germanium or its tin alloy as one side, six of them from one laboratory, and all ten steps came out too large in size. Only two join a III–V to a II–VI, and both came out about 0.2 eV too small. The other two, with silicon and copper chloride, came out 0.6 eV too small, and silicon-rich layers were left out of these rules after that was seen. Ten were measured on (001), where the offset depends on the interface's make-up, and all were calculated on (110). Barriers for electrons missed by 0.34 on average, their changes were no better than predicting none, and the gaps weren't scored.", "properties": {"barrier for holes": {"bar": "missed, with values 0.38 eV off on average against a bar of 0.34, though its error in a change is 0.17 where predicting no change has 0.49", "least_change_taken_as_resolved": "0.65 eV"}}, "failed": {"barrier for electrons": "an error in a change of 0.34 eV, against a bar of 0.17 and 0.33 for predicting no change"}}, "limits": "The atoms are at rest and the interfaces abrupt. Each layer is taken as coherent and uniform, whether or not it could be grown so. This method's gaps are mostly too small, by up to about 0.3 eV in cubic III–V compounds, 0.5 in cubic II–VI ones and 0.9 in ZnO, so it can close a narrow gap that is really open. Real interfaces between families mix and dope each other, which is left out. Against the centre of the top levels in cells of 256 atoms, in r²SCAN without spin–orbit coupling, an alloy's valence edge was mostly within 0.04 eV, but up to 0.12 too low in alloys of very unlike anions, whose highest, partly localised level lay up to 0.18 above it. The small cell also mixes the valleys, so the conduction edge can lie 0.3 eV above the cell's lowest level, and is then uncertain by about 0.1.", "definition": "A barrier is the step in energy that a carrier meets in passing from the first layer into the second, as the mean of the superlattice's two interfaces. For electrons it is the second layer's conduction edge less the first's, and for holes the first layer's valence edge less the second's.", "barriers_eV": {"HSE06": {"electrons": -0.031, "holes": 0.58}, "HSE06 with spin–orbit coupling": {"electrons": -0.031, "holes": 0.573}}, "alignment_as_calculated": "of type II, with electrons in the second layer and holes in the first, whose edges lie 0.68 eV apart, though its smaller barrier is near enough to zero for the method's error to change the type", "first_layer": {"material": "Ge", "cell": "four atoms", "unstrained_a_by_Vegards_law_A": 5.65, "mean_strain_in_plane_percent": 0.02, "strain_along_growth_axis_percent": 0.04, "mean_tensile_stress_in_plane_GPa": -0.0, "mean_bond_lengths_A": {"Ge–Ge": 2.447}, "band_gap_eV": {"HSE06": 0.806, "HSE06 with spin–orbit coupling": 0.711}, "HSE06_valleys_above_conduction_edge_eV": {"L": [0.0, 0.0, -0.0, -0.0], "Γ": [0.08], "Δ": [0.24, 0.24, 0.24], "X": [0.44, 0.44, 0.44]}, "r2SCAN_splitting_of_top_two_valence_bands_eV": 0.002, "structure_before_relaxing": {"cell_A": [[3.996, 0.0, 0.0], [0.0, 5.651, 0.0], [0.0, 0.0, 3.995]], "symbols": ["Ge", "Ge", "Ge", "Ge"], "positions_A": [[0.0, 0.0, 0.999], [0.0, 1.413, 2.996], [1.998, 2.826, 2.996], [1.998, 4.238, 0.999]]}, "structure_after_relaxing": {"cell_A": [[3.996, 0.0, 0.0], [0.0, 5.651, 0.0], [0.0, 0.0, 3.997]], "symbols": ["Ge", "Ge", "Ge", "Ge"], "positions_A": [[0.0, 0.0, 0.999], [-0.0, 1.413, 2.998], [1.998, 2.826, 2.998], [1.998, 4.238, 0.999]]}}, "second_layer": {"material": "In0.0625Ga0.9375As0.9375P0.0625", "cell": "one special quasirandom structure of 32 atoms", "unstrained_a_by_Vegards_law_A": 5.665, "mean_strain_in_plane_percent": -0.25, "strain_along_growth_axis_percent": 0.16, "mean_tensile_stress_in_plane_GPa": -0.4, "mean_bond_lengths_A": {"Ga–As": 2.446, "Ga–P": 2.391, "In–As": 2.572}, "band_gap_eV": {"HSE06": 1.356, "HSE06 with spin–orbit coupling": 1.253}, "HSE06_valleys_above_conduction_edge_eV": {"Γ": [0.0], "L": [0.41, 0.41, 0.36, 0.36], "Δ": [0.65, 0.65, 0.62], "X": [0.68, 0.68, 0.64]}, "splitting_of_top_two_valence_bands_from_its_parents_under_this_strain_eV": 0.019, "small_cells_own_highest_level_above_the_valence_edge_eV": 0.001, "structure_before_relaxing": {"cell_A": [[7.992, 0.0, 0.0], [0.0, 11.302, 0.0], [0.0, 0.0, 8.023]], "symbols": ["In", "As", "Ga", "P", "Ga", "As", "Ga", "As", "Ga", "As", "Ga", "As", "Ga", "As", "Ga", "As", "Ga", "As", "Ga", "As", "Ga", "As", "Ga", "As", "Ga", "As", "Ga", "As", "Ga", "As", "Ga", "As"], "positions_A": [[0.0, 0.0, 1.003], [0.0, 1.413, 3.009], [1.998, 2.826, 3.009], [1.998, 4.238, 1.003], [0.0, 0.0, 5.015], [0.0, 1.413, 7.02], [1.998, 2.826, 7.02], [1.998, 4.238, 5.015], [0.0, 5.651, 1.003], [0.0, 7.064, 3.009], [1.998, 8.476, 3.009], [1.998, 9.889, 1.003], [0.0, 5.651, 5.015], [0.0, 7.064, 7.02], [1.998, 8.476, 7.02], [1.998, 9.889, 5.015], [3.996, 0.0, 1.003], [3.996, 1.413, 3.009], [5.994, 2.826, 3.009], [5.994, 4.238, 1.003], [3.996, 0.0, 5.015], [3.996, 1.413, 7.02], [5.994, 2.826, 7.02], [5.994, 4.238, 5.015], [3.996, 5.651, 1.003], [3.996, 7.064, 3.009], [5.994, 8.476, 3.009], [5.994, 9.889, 1.003], [3.996, 5.651, 5.015], [3.996, 7.064, 7.02], [5.994, 8.476, 7.02], [5.994, 9.889, 5.015]]}, "structure_after_relaxing": {"cell_A": [[7.992, 0.0, 0.0], [0.0, 11.302, 0.0], [0.0, 0.0, 8.024]], "symbols": ["In", "As", "Ga", "P", "Ga", "As", "Ga", "As", "Ga", "As", "Ga", "As", "Ga", "As", "Ga", "As", "Ga", "As", "Ga", "As", "Ga", "As", "Ga", "As", "Ga", "As", "Ga", "As", "Ga", "As", "Ga", "As"], "positions_A": [[-0.001, 0.002, 1.003], [0.009, 1.507, 3.09], [2.015, 2.889, 2.978], [2.0, 4.24, 1.003], [0.008, 0.021, 5.015], [0.009, 1.506, 6.94], [2.015, 2.889, 7.052], [2.011, 4.257, 5.015], [0.045, 5.616, 1.003], [0.007, 7.049, 3.003], [2.012, 8.452, 3.028], [2.086, 9.803, 1.003], [0.003, 5.654, 5.015], [0.007, 7.049, 7.028], [2.012, 8.452, 7.002], [1.997, 9.891, 5.015], [3.996, -0.005, 1.003], [3.987, 1.422, 2.999], [5.977, 2.85, 3.022], [5.994, 4.239, 1.003], [3.988, 0.015, 5.015], [3.987, 1.422, 7.031], [5.977, 2.85, 7.008], [5.98, 4.26, 5.015], [3.952, 5.614, 1.003], [3.988, 7.027, 3.015], [5.979, 8.443, 3.021], [5.905, 9.802, 1.003], [3.993, 5.652, 5.015], [3.988, 7.027, 7.015], [5.979, 8.443, 7.009], [5.995, 9.891, 5.015]]}}, "superlattice_before_relaxing": {"cell_A": [[7.992, 0.0, 0.0], [0.0, 11.302, 0.0], [0.0, 0.0, 32.036]], "symbols": ["Ge", "Ge", "Ge", "Ge", "Ge", "Ge", "Ge", "Ge", "Ge", "Ge", "Ge", "Ge", "Ge", "Ge", "Ge", "Ge", "Ge", "Ge", "Ge", "Ge", "Ge", "Ge", "Ge", "Ge", "Ge", "Ge", "Ge", "Ge", "Ge", "Ge", "Ge", "Ge", "Ge", "Ge", "Ge", "Ge", "Ge", "Ge", "Ge", "Ge", "Ge", "Ge", "Ge", "Ge", "Ge", "Ge", "Ge", "Ge", "Ge", "Ge", "Ge", "Ge", "Ge", "Ge", "Ge", "Ge", "Ge", "Ge", "Ge", "Ge", "Ge", "Ge", "Ge", "Ge", "In", "As", "Ga", "P", "Ga", "As", "Ga", "As", "Ga", "As", "Ga", "As", "Ga", "As", "Ga", "As", "Ga", "As", "Ga", "As", "Ga", "As", "Ga", "As", "Ga", "As", "Ga", "As", "Ga", "As", "Ga", "As", "In", "As", "Ga", "P", "Ga", "As", "Ga", "As", "Ga", "As", "Ga", "As", "Ga", "As", "Ga", "As", "Ga", "As", "Ga", "As", "Ga", "As", "Ga", "As", "Ga", "As", "Ga", "As", "Ga", "As", "Ga", "As"], "positions_A": [[0.0, 0.0, 0.999], [0.0, 1.413, 2.998], [1.998, 2.826, 2.998], [1.998, 4.238, 0.999], [0.0, 0.0, 4.996], [0.0, 1.413, 6.994], [1.998, 2.826, 6.994], [1.998, 4.238, 4.996], [0.0, 0.0, 8.993], [0.0, 1.413, 10.991], [1.998, 2.826, 10.991], [1.998, 4.238, 8.993], [0.0, 0.0, 12.99], [0.0, 1.413, 14.988], [1.998, 2.826, 14.988], [1.998, 4.238, 12.99], [0.0, 5.651, 0.999], [0.0, 7.064, 2.998], [1.998, 8.477, 2.998], [1.998, 9.889, 0.999], [0.0, 5.651, 4.996], [0.0, 7.064, 6.994], [1.998, 8.477, 6.994], [1.998, 9.889, 4.996], [0.0, 5.651, 8.993], [0.0, 7.064, 10.991], [1.998, 8.477, 10.991], [1.998, 9.889, 8.993], [0.0, 5.651, 12.99], [0.0, 7.064, 14.988], [1.998, 8.477, 14.988], [1.998, 9.889, 12.99], [3.996, 0.0, 0.999], [3.996, 1.413, 2.998], [5.994, 2.826, 2.998], [5.994, 4.238, 0.999], [3.996, 0.0, 4.996], [3.996, 1.413, 6.994], [5.994, 2.826, 6.994], [5.994, 4.238, 4.996], [3.996, 0.0, 8.993], [3.996, 1.413, 10.991], [5.994, 2.826, 10.991], [5.994, 4.238, 8.993], [3.996, 0.0, 12.99], [3.996, 1.413, 14.988], [5.994, 2.826, 14.988], [5.994, 4.238, 12.99], [3.996, 5.651, 0.999], [3.996, 7.064, 2.998], [5.994, 8.477, 2.998], [5.994, 9.889, 0.999], [3.996, 5.651, 4.996], [3.996, 7.064, 6.994], [5.994, 8.477, 6.994], [5.994, 9.889, 4.996], [3.996, 5.651, 8.993], [3.996, 7.064, 10.991], [5.994, 8.477, 10.991], [5.994, 9.889, 8.993], [3.996, 5.651, 12.99], [3.996, 7.064, 14.988], [5.994, 8.477, 14.988], [5.994, 9.889, 12.99], [7.99, 0.002, 16.99], [0.009, 1.507, 19.078], [2.015, 2.889, 18.965], [2.0, 4.24, 16.99], [0.008, 0.021, 21.002], [0.009, 1.506, 22.927], [2.015, 2.889, 23.04], [2.011, 4.257, 21.002], [0.045, 5.616, 16.99], [0.007, 7.049, 18.99], [2.012, 8.452, 19.016], [2.086, 9.803, 16.99], [0.003, 5.654, 21.002], [0.007, 7.049, 23.015], [2.012, 8.452, 22.989], [1.997, 9.891, 21.003], [3.996, 11.297, 16.99], [3.987, 1.422, 18.987], [5.977, 2.85, 19.01], [5.994, 4.239, 16.99], [3.988, 0.015, 21.002], [3.987, 1.422, 23.018], [5.977, 2.85, 22.995], [5.98, 4.26, 21.002], [3.952, 5.614, 16.99], [3.988, 7.027, 19.003], [5.979, 8.443, 19.009], [5.905, 9.802, 16.99], [3.993, 5.652, 21.003], [3.988, 7.027, 23.002], [5.979, 8.443, 22.996], [5.995, 9.891, 21.002], [7.99, 0.002, 25.015], [0.009, 1.507, 27.102], [2.015, 2.889, 26.989], [2.0, 4.24, 25.014], [0.008, 0.021, 29.027], [0.009, 1.506, 30.951], [2.015, 2.889, 31.064], [2.011, 4.257, 29.027], [0.045, 5.616, 25.015], [0.007, 7.049, 27.014], [2.012, 8.452, 27.04], [2.086, 9.803, 25.015], [0.003, 5.654, 29.027], [0.007, 7.049, 31.039], [2.012, 8.452, 31.013], [1.997, 9.891, 29.027], [3.996, 11.297, 25.015], [3.987, 1.422, 27.011], [5.977, 2.85, 27.034], [5.994, 4.239, 25.015], [3.988, 0.015, 29.027], [3.987, 1.422, 31.042], [5.977, 2.85, 31.019], [5.98, 4.26, 29.027], [3.952, 5.614, 25.015], [3.988, 7.027, 27.027], [5.979, 8.443, 27.033], [5.905, 9.802, 25.015], [3.993, 5.652, 29.027], [3.988, 7.027, 31.027], [5.979, 8.443, 31.021], [5.995, 9.891, 29.027]]}, "superlattice_after_relaxing": {"cell_A": [[7.992, 0.0, 0.0], [0.0, 11.302, 0.0], [0.0, 0.0, 32.036]], "symbols": ["Ge", "Ge", "Ge", "Ge", "Ge", "Ge", "Ge", "Ge", "Ge", "Ge", "Ge", "Ge", "Ge", "Ge", "Ge", "Ge", "Ge", "Ge", "Ge", "Ge", "Ge", "Ge", "Ge", "Ge", "Ge", "Ge", "Ge", "Ge", "Ge", "Ge", "Ge", "Ge", "Ge", "Ge", "Ge", "Ge", "Ge", "Ge", "Ge", "Ge", "Ge", "Ge", "Ge", "Ge", "Ge", "Ge", "Ge", "Ge", "Ge", "Ge", "Ge", "Ge", "Ge", "Ge", "Ge", "Ge", "Ge", "Ge", "Ge", "Ge", "Ge", "Ge", "Ge", "Ge", "In", "As", "Ga", "P", "Ga", "As", "Ga", "As", "Ga", "As", "Ga", "As", "Ga", "As", "Ga", "As", "Ga", "As", "Ga", "As", "Ga", "As", "Ga", "As", "Ga", "As", "Ga", "As", "Ga", "As", "Ga", "As", "In", "As", "Ga", "P", "Ga", "As", "Ga", "As", "Ga", "As", "Ga", "As", "Ga", "As", "Ga", "As", "Ga", "As", "Ga", "As", "Ga", "As", "Ga", "As", "Ga", "As", "Ga", "As", "Ga", "As", "Ga", "As"], "positions_A": [[-0.0, 0.03, 1.042], [-0.001, 1.51, 2.99], [1.998, 2.922, 2.993], [1.998, 4.27, 0.953], [-0.0, 0.087, 4.98], [-0.0, 1.506, 6.972], [1.998, 2.918, 7.002], [1.998, 4.324, 4.998], [-0.0, 0.089, 8.959], [-0.002, 1.486, 10.955], [1.995, 2.9, 11.012], [1.998, 4.325, 9.011], [0.003, 0.098, 12.961], [0.006, 1.54, 14.919], [2.019, 2.917, 15.003], [2.007, 4.341, 13.0], [-0.001, 5.681, 1.013], [-0.001, 7.154, 2.978], [1.998, 8.567, 2.997], [1.996, 9.923, 0.968], [-0.001, 5.737, 4.98], [-0.0, 7.149, 6.983], [1.998, 8.563, 6.997], [1.997, 9.974, 4.998], [-0.001, 5.74, 8.988], [-0.002, 7.154, 10.987], [1.994, 8.572, 10.999], [1.996, 9.979, 8.993], [-0.0, 5.741, 12.984], [0.012, 7.067, 15.034], [2.015, 8.469, 14.949], [1.999, 9.979, 13.009], [3.995, 0.028, 1.018], [3.995, 1.506, 2.979], [5.992, 2.922, 2.997], [5.992, 4.27, 0.961], [3.995, 0.087, 4.98], [3.995, 1.502, 6.983], [5.992, 2.917, 6.997], [5.992, 4.325, 4.998], [3.995, 0.088, 8.983], [3.997, 1.491, 10.988], [5.996, 2.904, 10.995], [5.992, 4.326, 8.999], [3.993, 0.096, 13.001], [3.989, 1.45, 15.039], [5.972, 2.883, 14.947], [5.984, 4.339, 12.98], [3.996, 5.683, 1.021], [3.995, 7.154, 2.983], [5.993, 8.568, 2.995], [5.995, 9.923, 0.964], [3.995, 5.737, 4.98], [3.995, 7.149, 6.979], [5.993, 8.563, 6.999], [5.993, 9.974, 4.998], [3.996, 5.743, 8.981], [3.997, 7.17, 10.967], [5.997, 8.578, 11.006], [5.995, 9.98, 8.996], [3.996, 5.746, 12.943], [3.985, 7.035, 15.002], [5.978, 8.448, 14.966], [5.993, 9.976, 13.028], [7.99, -0.019, 16.95], [0.009, 1.412, 19.098], [2.013, 2.793, 18.977], [1.998, 4.183, 17.02], [0.008, -0.068, 21.023], [0.009, 1.415, 22.952], [2.014, 2.799, 23.036], [2.011, 4.173, 21.005], [0.054, 5.583, 16.978], [0.008, 6.959, 19.014], [2.013, 8.357, 19.026], [2.084, 9.758, 17.022], [0.003, 5.566, 21.019], [0.008, 6.966, 23.023], [2.011, 8.37, 22.992], [1.999, 9.807, 21.005], [3.996, 11.267, 16.977], [3.987, 1.333, 19.012], [5.978, 2.755, 19.014], [5.995, 4.198, 17.019], [3.99, -0.072, 21.019], [3.989, 1.338, 23.026], [5.979, 2.764, 22.995], [5.981, 4.175, 21.002], [3.944, 5.581, 16.971], [3.989, 6.935, 19.022], [5.98, 8.346, 19.018], [5.907, 9.756, 17.026], [3.993, 5.566, 21.022], [3.989, 6.945, 23.017], [5.982, 8.359, 22.996], [5.995, 9.805, 21.003], [7.99, -0.076, 25.056], [0.01, 1.438, 27.148], [2.017, 2.816, 26.973], [1.999, 4.155, 25.0], [0.003, -0.085, 29.053], [-0.002, 1.363, 31.031], [1.997, 2.795, 31.044], [2.006, 4.165, 29.011], [0.048, 5.529, 25.013], [0.01, 6.96, 27.01], [2.017, 8.359, 27.027], [2.087, 9.721, 25.014], [0.001, 5.563, 29.021], [-0.001, 7.031, 30.997], [1.994, 8.465, 31.055], [1.998, 9.802, 29.001], [3.996, 11.215, 25.018], [3.987, 1.348, 27.009], [5.975, 2.776, 27.028], [5.996, 4.156, 25.008], [3.993, -0.085, 29.004], [3.997, 1.366, 30.995], [5.994, 2.798, 31.058], [5.986, 4.166, 29.031], [3.952, 5.525, 25.021], [3.989, 6.926, 27.042], [5.978, 8.343, 27.01], [5.904, 9.72, 25.009], [3.995, 5.565, 29.062], [3.997, 7.044, 31.017], [5.997, 8.471, 31.046], [5.994, 9.801, 28.983]]}, "run_times": ["r²SCAN+rVV10 relaxation of a strained layer in VASP, 2 runs (4 to 32 atoms): 121 to 1,900 s each on 16 vCPUs (AMD EPYC).", "r²SCAN and HSE06 levels of a strained layer in VASP, 2 runs (4 to 32 atoms): 413 to 1,700 s each on 16 vCPUs (AMD EPYC).", "r²SCAN levels of a strained layer, without and with spin–orbit coupling, in VASP, 2 runs (4 to 32 atoms): 45 to 565 s each on 16 vCPUs (AMD EPYC).", "r²SCAN relaxation of the superlattice in VASP (128 atoms): 3,295 s on 60 vCPUs (AMD EPYC)."]}